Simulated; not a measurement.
{"formula": "Rb3Pb2Br2Cl5", "space_group": "I4/mmm", "property": "effective masses", "method": {"name": "r²SCAN+rVV10 without spin–orbit coupling or phonons, as the bare bands' conductivity masses, averaged over each edge's carriers at 300 K", "program": "The DFT code and BoltzTraP2 26.3.1", "known_error": "Without spin–orbit coupling, masses in compounds of Tl, Pb, Bi, Po or At can be far off, and in our tests on two lead chalcogenides were about four times the measured ones or more."}, "notes": ["A carrier's mass is the harmonic mean over directions.", "The distance to the next band is the least at one k-point, among the states within 0.1 eV of the edge.", "Spin–orbit coupling on its heavy atoms can change the masses markedly.", "Values are capped at 50 mₑ. A heavier mass is only rough, and the interpolation's noise can make it far too light.", "Coordinates of k are in the reciprocal axes of the conventional cell.", "The remaining notes are on the crystal's structure and ground state.", "Without spin–orbit coupling, the gap in r²SCAN+rVV10 of a halide of Tl or Pb is typically about 10% too narrow.", "With spin–orbit coupling a gap in r²SCAN+rVV10 is usually too narrow, so it needn't be nearer the real one than the gap without."], "values": {"electron_mass_mₑ": 0.41, "electron_masses_by_direction_mₑ": {"in the ab plane": 0.28, "along c": 7.5}, "electron_density_of_states_mass_mₑ": 0.97, "effective_density_of_conduction_states_at_300_K_per_cm3": 2.4e+19, "conduction_bottom_at": "zone-boundary point k = (0.5, 0.5, 0)", "distance_to_the_next_conduction_band_eV": 0.0, "hole_mass_mₑ": 0.4, "hole_masses_by_direction_mₑ": {"in the ab plane": 0.27, "along c": "over 50"}, "hole_density_of_states_mass_mₑ": 0.85, "effective_density_of_valence_states_at_300_K_per_cm3": 2e+19, "valence_top_at": "zone-boundary point k = (0.5, 0.5, 0)", "distance_to_the_next_valence_band_eV": 0.34}, "structure": {"cell": {"a": 5.586, "c": 28.112}, "sites": [["Rb", "2a", 0, 0, 0], ["Rb", "4e", 0, 0, 0.1757], ["Pb", "4e", 0, 0, 0.3991], ["Br", "4e", 0, 0, 0.2946], ["Cl", "2b", 0, 0, 0.5], ["Cl", "8g", 0, 0.5, 0.0946]], "relaxed_in": "r²SCAN+rVV10", "starting_structure": "a calculated one from the Alexandria database"}, "ground_state": {"method": "r²SCAN+rVV10", "program": "dft", "energy_above_hull_meV_per_atom": 65, "magnetic_order": "none"}, "notes_on_the_results": {"notes": ["Holes, whose edge lies at the zone-boundary point k = (0.5, 0.5, 0): 0.27 mₑ in the ab plane and 9900 along c, with a harmonic mean of 0.40. Their density-of-states mass, with all bands and valleys, is 0.85 mₑ. At the edge's own wavevector, the next band lies 0.34 eV lower. Among the states within 0.1 eV of the edge, that vertical distance is no smaller."]}, "run_times": {"this_property": ["r²SCAN+rVV10 single point with band energies, 2 runs (12 atoms, 25 k-points): 9 s (bands at 1 k-point) and 13 s (bands at 21 k-points) on 4 vCPUs (Intel Xeon).", "r²SCAN+rVV10 single point with band energies, 5 runs (12 atoms, 25 k-points): from 7 s (bands at 248 k-points) to 13 s (bands at 320 k-points) on 16 vCPUs, summing to 58 s.", "BoltzTraP2, band interpolation and Boltzmann transport (12 atoms, 6 bands, 420 irreducible k-points): 6 s on 4 vCPUs (AMD EPYC).", "Together these used 17 vCPU-minutes."]}}